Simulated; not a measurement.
{"material": "amorphous Si₇₄Al₁₈B₈ oxynitride with 48% N", "family": "silicate glasses and oxynitrides", "design": {"base": "Si", "second": "B", "second_percent": 8, "third": "Al", "third_percent": 18, "fourth": null, "fourth_percent": 0, "nitrogen": 48}, "nominal_atomic_percent": {"Al": 7.18, "B": 3.19, "N": 28.86, "O": 31.27, "Si": 29.5}, "method": "One cell of this glass, which learned potentials quenched from the melt and DFT then relaxed. One cell's values scatter about the glass's. Springs kept the hot anions from pairing. So fast a quench leaves more disorder than a real glass has, and the composition may really crystallise or unmix. VASP then calculated the cells in r²SCAN+rVV10 at one k-point, without spin. A cell counts as relaxed if no force is over 0.15 eV/Å. A learned potential proposes how the ions follow a strain or a field, and directions in which it slides are pinned. That can leave one cell's modulus a fifth too high. The moduli are Voigt's averages, an upper bound. Neighbours are counted within 1.32 times the cation's usual distance to its three nearest anions, and their means are over the cations. The mean bond length averages each kind of bond's median. The formation energy is from the elements' crystals and molecules, whose runs had their own cutoff and k-meshes, with no correction. The electrons' responses are plain r²SCAN's. The spectrum is of independent electrons on a finer mesh, with the empty bands raised by HSE06's shift. Tauc's line is fitted where α is 30,000 to 200,000 per cm, and no gap is given where it ends well below the cells' lowest transitions. The index is at 633 nm, from ε∞ in a finite field, with that spectrum's dispersion.", "check_against_measurements": {"summary": "Against measurements on dense films and bulk glasses of oxides and oxynitrides, this method's mean error, and its root-mean-square error in a change, were: density 1% low and 5% (45 cases); Young's modulus 18% low and 21% (29 cases); index 1% high and 3% (34 cases); dielectric constant κ 3% low and 37% (76 cases); Tauc gap 13% low and 23% (31 cases, and 1 with no value). Over amorphous materials of all sorts, they were 1% high and 2% for 50 bond lengths, and 1% high and 13% for 53 coordination numbers. No formation energy or thermal conductivity was compared.", "properties": {"density": {"bar": "met", "least_change_taken_as_resolved": "12%"}, "Young's modulus": {"bar": "missed, with an error in a change of 21% (23% among films), against a bar of 11% and 64% for predicting no change", "least_change_taken_as_resolved": "26%"}, "refractive index": {"bar": "missed, with an error in a change of 4.1% among films, against a bar of 3.5% and 19% for predicting no change", "least_change_taken_as_resolved": "7%"}, "dielectric constant κ": {"bar": "missed, with an error in a change of 37% (45% among films), against a bar of 15% and 90% for predicting no change", "least_change_taken_as_resolved": "45%"}, "Tauc gap": {"bar": "missed, with an error in a change of 23%, against a bar of 9% and 39% for predicting no change", "least_change_taken_as_resolved": "26%"}, "mean bond length": {"bar": "missed, with an error in a change of 2.7% among films, against a bar of 2% and 22% for predicting no change", "least_change_taken_as_resolved": "4%"}, "mean coordination number": {"bar": "missed, with an error in a change of 13% (15% among films), against a bar of 10% and 69% for predicting no change", "least_change_taken_as_resolved": "17%"}}}, "caution": "Some of these results are doubtful; see the notes after them.", "atoms_in_the_cell": {"Al": 7, "B": 3, "N": 30, "O": 32, "Si": 31}, "density_g_per_cm3": 2.673, "youngs_modulus_gpa": 154.011, "mean_coordination": 4.0, "mean_bond_length_angstrom": 1.695, "formation_energy_ev_per_atom": -1.983, "static_dielectric_constant": 6.482, "refractive_index": 1.745, "tauc_gap_ev": 5.529, "bulk_modulus_gpa": 98.86, "shear_modulus_gpa": 62.083, "electronic_dielectric_constant": 2.985, "hse06_gap_between_levels_at_gamma_ev": 5.076, "failures": [], "structure_from_the_learned_potential": {"cubic_cell_side_angstrom": 10.805, "positions_angstrom": {"Al": [[6.875, 0.357, 7.89], [3.679, 6.828, 10.051], [6.855, 7.186, 1.362], [1.704, 1.818, 2.661], [7.763, 3.882, 7.769], [0.294, 0.62, 10.455], [1.962, 8.348, 4.235]], "B": [[4.322, 0.773, 1.572], [5.515, 8.548, 8.325], [10.525, 10.606, 1.671]], "N": [[7.684, 1.331, 3.944], [4.033, 3.635, 7.434], [5.842, 7.206, 2.87], [1.104, 6.565, 4.108], [6.451, 9.674, 8.96], [8.287, 5.557, 7.128], [3.061, 1.445, 1.406], [4.659, 0.091, 0.262], [7.486, 2.621, 1.771], [2.19, 1.211, 7.075], [10.155, 9.999, 0.404], [3.299, 6.455, 7.747], [1.379, 10.14, 4.801], [1.487, 3.915, 8.424], [10.739, 4.392, 5.549], [6.534, 7.507, 7.899], [3.638, 2.313, 9.442], [6.678, 10.528, 6.199], [7.054, 5.435, 0.816], [1.954, 0.28, 9.78], [0.373, 1.693, 4.135], [6.883, 4.189, 3.645], [9.441, 10.748, 5.614], [1.873, 6.42, 9.827], [10.009, 10.186, 2.939], [4.124, 0.204, 5.358], [5.582, 5.363, 6.085], [7.542, 9.388, 3.909], [5.213, 0.938, 2.716], [0.495, 6.157, 7.166]], "O": [[8.524, 0.839, 8.046], [4.009, 7.11, 0.902], [2.168, 9.176, 7.875], [0.506, 0.937, 1.488], [1.346, 5.491, 1.493], [9.626, 3.776, 8.053], [10.589, 2.17, 9.896], [9.515, 3.607, 3.363], [7.613, 10.699, 1.589], [6.435, 3.8, 9.146], [7.212, 3.226, 6.244], [3.157, 8.356, 2.989], [7.396, 7.151, 5.218], [0.074, 10.642, 8.095], [4.549, 8.398, 9.475], [1.395, 3.838, 3.321], [10.619, 7.275, 0.532], [5.022, 2.819, 4.867], [5.286, 3.762, 0.883], [10.563, 4.832, 10.271], [8.587, 7.983, 9.903], [4.844, 5.585, 9.702], [8.855, 9.077, 7.613], [2.653, 5.003, 5.717], [3.474, 5.707, 3.029], [8.53, 8.194, 1.669], [2.857, 1.686, 4.105], [6.285, 8.59, 0.564], [2.802, 7.907, 5.658], [4.592, 9.005, 7.248], [5.808, 1.605, 8.131], [5.222, 8.582, 4.927]], "Si": [[3.973, 5.175, 6.691], [3.109, 8.09, 7.16], [6.169, 3.934, 5.198], [5.898, 4.783, 10.53], [7.823, 10.739, 4.979], [7.754, 8.485, 8.618], [9.559, 8.422, 0.313], [3.255, 1.05, 10.529], [0.701, 6.003, 0.137], [1.864, 5.471, 3.004], [1.698, 10.713, 8.164], [8.079, 2.926, 3.384], [5.454, 9.533, 10.445], [4.128, 7.156, 2.49], [1.142, 5.675, 5.567], [5.191, 9.852, 5.877], [6.922, 6.43, 6.586], [1.738, 5.722, 8.313], [6.513, 8.016, 4.167], [6.583, 4.098, 1.891], [5.031, 2.871, 8.607], [2.668, 2.718, 8.015], [6.901, 1.122, 2.376], [9.91, 5.088, 6.903], [0.047, 3.331, 4.228], [9.474, 10.565, 7.313], [0.004, 3.585, 9.257], [2.432, 0.577, 5.402], [8.431, 9.623, 2.53], [4.513, 1.444, 4.219], [10.674, 0.098, 4.418]]}}, "structure_relaxed_by_dft": {"cubic_cell_side_angstrom": 10.794, "positions_angstrom": {"Al": [[6.871, 0.363, 7.889], [3.675, 6.824, 10.039], [6.852, 7.178, 1.362], [1.706, 1.843, 2.648], [7.753, 3.867, 7.767], [0.292, 0.615, 10.44], [1.965, 8.325, 4.228]], "B": [[4.32, 0.783, 1.57], [5.506, 8.541, 8.315], [10.516, 10.602, 1.676]], "N": [[7.684, 1.323, 3.928], [4.028, 3.637, 7.426], [5.845, 7.187, 2.876], [1.112, 6.549, 4.098], [6.443, 9.66, 8.955], [8.269, 5.546, 7.135], [3.059, 1.455, 1.398], [4.656, 0.098, 0.255], [7.478, 2.623, 1.762], [2.18, 1.215, 7.068], [10.144, 9.99, 0.408], [3.295, 6.452, 7.738], [1.38, 10.105, 4.789], [1.477, 3.925, 8.412], [10.726, 4.382, 5.552], [6.518, 7.497, 7.893], [3.622, 2.314, 9.432], [6.671, 10.522, 6.198], [7.055, 5.437, 0.799], [1.954, 0.266, 9.774], [0.4, 1.678, 4.167], [6.884, 4.194, 3.633], [9.434, 10.732, 5.616], [1.871, 6.433, 9.816], [10.001, 10.174, 2.939], [4.111, 0.212, 5.359], [5.572, 5.371, 6.066], [7.525, 9.389, 3.899], [5.212, 0.938, 2.712], [0.488, 6.164, 7.151]], "O": [[8.517, 0.842, 8.045], [4.035, 7.067, 0.899], [2.146, 9.166, 7.847], [0.512, 0.947, 1.49], [1.358, 5.468, 1.48], [9.607, 3.77, 8.052], [10.585, 2.172, 9.898], [9.518, 3.575, 3.356], [7.61, 10.69, 1.572], [6.429, 3.792, 9.14], [7.196, 3.222, 6.239], [3.156, 8.329, 2.973], [7.407, 7.147, 5.218], [0.068, 10.63, 8.104], [4.53, 8.394, 9.476], [1.392, 3.826, 3.318], [10.615, 7.273, 0.551], [5.008, 2.832, 4.848], [5.27, 3.775, 0.886], [10.546, 4.845, 10.251], [8.576, 7.959, 9.897], [4.837, 5.582, 9.665], [8.845, 9.061, 7.614], [2.644, 4.993, 5.717], [3.481, 5.68, 3.028], [8.52, 8.181, 1.668], [2.854, 1.674, 4.081], [6.28, 8.582, 0.568], [2.81, 7.897, 5.649], [4.58, 9.011, 7.247], [5.796, 1.594, 8.152], [5.223, 8.569, 4.935]], "Si": [[3.971, 5.172, 6.682], [3.104, 8.081, 7.154], [6.163, 3.942, 5.182], [5.888, 4.793, 10.514], [7.814, 10.733, 4.977], [7.74, 8.464, 8.614], [9.547, 8.411, 0.317], [3.247, 1.05, 10.519], [0.705, 6.004, 0.137], [1.867, 5.455, 2.994], [1.694, 10.704, 8.156], [8.07, 2.916, 3.378], [5.447, 9.522, 10.438], [4.141, 7.129, 2.489], [1.139, 5.672, 5.562], [5.179, 9.849, 5.871], [6.915, 6.425, 6.581], [1.731, 5.73, 8.303], [6.514, 8.009, 4.168], [6.587, 4.104, 1.88], [5.012, 2.867, 8.6], [2.654, 2.722, 8.0], [6.896, 1.123, 2.359], [9.891, 5.089, 6.897], [0.052, 3.313, 4.24], [9.466, 10.55, 7.311], [0.001, 3.586, 9.249], [2.408, 0.584, 5.382], [8.424, 9.617, 2.525], [4.51, 1.447, 4.213], [10.668, 0.08, 4.419]]}}, "notes_on_the_results": {"known_limit": "Over the 6 cells of amorphous Si₇₄Al₁₈B₈ oxynitride with 48% N, 2 of the 19 B atoms have only two neighbours. The learned potential's fast quench often leaves such atoms, so boron's coordination here, and the properties that depend on it, needn't be a real glass's."}, "run_times": ["melt and quench on the learned potential PET-MAD-S 1.6 (with VASP's single points, to correct its pressure), 6 runs (98 to 103 atoms): 6,176 to 7,464 s each on 4 vCPUs (AMD EPYC).", "r²SCAN+rVV10 relaxation in VASP, 6 runs (98 to 103 atoms): 278 to 331 s each on 16 vCPUs (AMD EPYC).", "r²SCAN response to a field in VASP, 4 runs (98 to 103 atoms): 419 to 1,195 s each on 16 vCPUs (AMD EPYC, Intel Xeon).", "r²SCAN+rVV10 force constants in VASP, 4 runs (98 to 103 atoms): 364 to 573 s each on 16 vCPUs (AMD EPYC, Intel Xeon).", "r²SCAN+rVV10 elastic constants in VASP, 6 runs (98 to 103 atoms): 462 to 901 s each on 16 vCPUs (AMD EPYC, Intel Xeon).", "HSE06 levels in VASP, 4 runs (98 to 103 atoms): 67 to 135 s each on 16 vCPUs (AMD EPYC, Intel Xeon).", "r²SCAN optical spectrum in VASP, 4 runs (98 to 103 atoms): 284 to 501 s each on 16 vCPUs (AMD EPYC, Intel Xeon)."]}